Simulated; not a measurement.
{"title": "HF turning OH into H₂O, with a second HF as the proton's relay, on amorphous InGaZnO₄ with 6.9 OH per nm², with its F going to Ga", "sort": "an anion's removal by an acid", "process": "chemical etching, by neutral molecules or atoms in a vacuum, with no ions, light or solvent", "equation": "*Ga + *OH + HF(g) + HF(g) → *Ga–F + HF(g) + H₂O(g)", "notation": "A star marks an atom that is bound to the rest of the solid, a dot a dangling bond, and (g) one molecule or atom in the gas.", "surface": "amorphous InGaZnO₄ with 6.9 OH per nm².", "molecules": ["HF, hydrogen fluoride"], "series": [{"series": "A molecule parts over two of the surface's atoms (the etchant: HF; the surface: amorphous InGaZnO₄ with 6.9 OH per nm²; the atoms to which its halves are drawn: Ga and OH)", "what_changes": "the proton's relay", "here": "HF"}, {"series": "A molecule parts over two of the surface's atoms (the etchant: HF; the proton's relay: HF; the atoms to which its halves are drawn: a cation and OH)", "what_changes": "the surface and its site", "here": "amorphous InGaZnO₄ with 6.9 OH per nm²; Ga and OH"}], "method": {"slab": "The slab was cut from a glass that the learned potential PET-MAD-S 1.6 quenched from the melt, and that r²SCAN+rVV10 relaxed to zero stress. Its lower part is held, and carries three split water molecules. That potential placed the water, and annealed the slab, and r²SCAN+rVV10 then chose among several forms. For this record DFT relaxed all but the 49 held atoms of the slab's 105 (Ga₁₂In₁₂Zn₁₂H₁₄O₅₅), in a periodic cell of 10.83 by 10.76 Å at 88° (1.16 nm²) that is 27.5 Å high.", "dft": "Plane-wave PAW DFT, with a cutoff of 570 eV (around which the plane waves fade out), the Γ point alone, Gaussian smearing of 0.01 eV and a dipole correction. Each gas is one molecule in a box, at the same cutoff. Structures were converged on r²SCAN+rVV10's own forces, to 0.03 eV/Å unless a doubt says otherwise, by our optimiser, in which a learned potential only chooses the next point. Each energy is then a single point with a search for lower electronic states, magnetic ones included. The values in HSE06-D3(BJ), rev-vdW-DF2, RPBE and ωB97M-V are such single points on r²SCAN+rVV10's structures, and not those methods' own minima or saddles. RPBE has no dispersion term, so can put a state that dispersion binds, as it does a large adsorbed molecule, far too high.", "search": "Paths were searched with the potential PET-MAD (PET-MAD-S 1.6, learned from r²SCAN without spin), with D3(BJ) added. From 11 choices of reacting atoms it relaxed 179 poses with the bonds half made, tried to climb from 26 of them to saddles, and drove the bonds from 16 other starts, and found 27 paths, repeats included. The choices were of these sorts: over two bonded atoms; over two atoms that aren't bonded. 3 of the lowest paths were then tried in DFT. The record gives one that runs downhill from the gas if there is one, and otherwise the lowest, preferring those without side reactions. Each saddle has a negative curvature in DFT, and was followed down on both sides. A lower path, or another reaction altogether, may exist. Any barrier between the gas and the path's start wasn't searched for in DFT. Beside those counts, a second search from 40 new starts, with another learned potential, offered DFT two further paths. The lowest product was also sought by a second search, from new starts.", "zero_point_terms": "They are harmonic, from the vibrations of 10 atoms at and around the reacting bonds, with all the others held.", "warnings": "The optimiser's points go through the program's interface for dynamics, which can warn of a trajectory's energy whenever the search jumps to an unrelated structure. A real change of electronic state at a given structure shows against its single point, and is then listed as a doubt."}, "known_errors": ["This sort of step hasn't been checked against measurements. Where 17 saddles from the same search were set against experiments, mostly for small molecules on silicon and metals, r²SCAN+rVV10's energy from the gas was off by 0.38 eV on average (70% of their mean size), and too low in 16.", "In a random 44 steps with a whole barrier, a harder search from another seed moved that by a mean 0.04 eV (3%), and lowered no highest saddle by over 0.05 eV, but in two it found only a barrier 0.3 or 0.5 eV (5 or 48%) higher. Of eight with a partial or stray path, it lowered one by 1.05 eV (75% of those barriers' mean). Of 11 with no barrier, it gave a saddle in one. ", "Energies are electronic ones, extrapolated to no smearing, with no zero-point, thermal or entropy terms and no spin–orbit coupling. They hold for this slab and coverage, and the slab's size wasn't varied for this case."], "doubts": ["This is one patch of 1.2 nm² of one glass, whose sites differ from each other and from other patches'.", "Some of these results are doubtful; see the notes after them."], "reacting_bonds": {"mechanism_searched": "The molecule's F goes to Ga. Its H goes to OH, which leaves as H₂O. The proton goes by way of a second HF, which takes it and gives up one of its own.", "site_and_mechanism": "over two bonded atoms", "bonds_to_form": ["Ga81–F106", "F108–H107", "O66–H109"], "bonds_to_break": ["F106–H107", "F108–H109"], "bonds_free_to_break_or_stay": ["O66–Ga81"]}, "outcome": "One saddle was found on the path. The step's largest rise is from the path's start to the products apart. The path's end is barely a minimum, and would hardly last.", "values": [{"quantity": "barrier, for a later part of the step", "definition": "The energy of the saddle less that of the path's start.", "eV": {"r²SCAN+rVV10": 0.05, "HSE06-D3(BJ)": 0.09, "rev-vdW-DF2": 0.06, "RPBE": 0.08, "ωB97M-V": 0.02}, "agreement": "The slab's 4 methods with dispersion span 0.07 eV.", "zero_point_term_to_add_eV": {"r²SCAN+rVV10": 0.02}}, {"quantity": "saddle's energy from the gas, for a later part of the step", "definition": "The energy of the saddle less that of the reactants apart. It's negative where the saddle lies below the gas's level.", "eV": {"r²SCAN+rVV10": -1.93, "HSE06-D3(BJ)": -1.6, "rev-vdW-DF2": -1.64, "RPBE": -0.77, "ωB97M-V": -1.71}, "agreement": "The slab's 4 methods with dispersion agree on the sign, and span 0.33 eV, or 17% of r²SCAN+rVV10's value. RPBE, without dispersion, has the same sign as r²SCAN+rVV10.", "zero_point_term_to_add_eV": {"r²SCAN+rVV10": 0.18}}, {"quantity": "reverse barrier, for a part of the step", "definition": "The energy of the saddle less that of the path's end.", "eV": {"r²SCAN+rVV10": 0.01, "HSE06-D3(BJ)": 0.02, "rev-vdW-DF2": 0.01, "RPBE": 0.07, "ωB97M-V": 0.02}, "agreement": "The slab's 4 methods with dispersion span 0.01 eV.", "zero_point_term_to_add_eV": {"r²SCAN+rVV10": -0.02}}, {"quantity": "largest rise", "definition": "Each method's own largest rise from one state to a later one, between the reactants and the products, among the states that it calculated. In r²SCAN+rVV10 it's from the path's start to the products apart.", "eV": {"r²SCAN+rVV10": 1.64, "HSE06-D3(BJ)": 1.36, "rev-vdW-DF2": 1.35, "RPBE": 0.33, "ωB97M-V": 1.4}, "agreement": "The slab's 4 methods with dispersion span 0.29 eV, or 18% of r²SCAN+rVV10's value.", "zero_point_term_to_add_eV": {"r²SCAN+rVV10": -0.16}}, {"quantity": "reaction energy", "definition": "The energy of the products apart less that of the reactants apart. It's negative where the step releases energy. The surface after was relaxed from this path's end, and may not be in its lowest form.", "eV": {"r²SCAN+rVV10": -0.34, "HSE06-D3(BJ)": -0.34, "rev-vdW-DF2": -0.36, "RPBE": -0.53, "ωB97M-V": -0.34}, "agreement": "The slab's 4 methods with dispersion agree on the sign, and span 0.02 eV, or 6% of r²SCAN+rVV10's value. RPBE, without dispersion, has the same sign as r²SCAN+rVV10.", "zero_point_term_to_add_eV": {"r²SCAN+rVV10": 0.0}}, {"quantity": "reaction energy to the lowest product found", "definition": "The same equation's energy, to the lowest product of a separate search over sites and conformers, which a learned potential proposed and DFT relaxed. No path to that product was calculated. This case's series take this value. Its route or site: over two bonded atoms. In it Ga83 is bonded to F106, O71, O67 and O78; F106 is bonded to Ga83. r²SCAN+rVV10 chose that product, and in RPBE the record's other one is lower.", "eV": {"r²SCAN+rVV10": -0.39, "HSE06-D3(BJ)": -0.36, "rev-vdW-DF2": -0.35, "RPBE": -0.43, "ωB97M-V": -0.38}, "agreement": "The slab's 4 methods with dispersion agree on the sign, and span 0.04 eV, or 10% of r²SCAN+rVV10's value. RPBE, without dispersion, has the same sign as r²SCAN+rVV10."}, {"quantity": "reaction energy before anything leaves", "definition": "The energy of the path's end less that of the reactants apart.", "eV": {"r²SCAN+rVV10": -1.94, "HSE06-D3(BJ)": -1.62, "rev-vdW-DF2": -1.66, "RPBE": -0.85, "ωB97M-V": -1.73}, "agreement": "The slab's 4 methods with dispersion agree on the sign, and span 0.32 eV, or 16% of r²SCAN+rVV10's value. RPBE, without dispersion, has the same sign as r²SCAN+rVV10.", "zero_point_term_to_add_eV": {"r²SCAN+rVV10": 0.2}}, {"quantity": "desorption energy of what leaves", "definition": "The energy of the products apart less that of the path's end. It includes the surface's relaxation afterwards, and no barrier to it was searched for.", "eV": {"r²SCAN+rVV10": 1.6, "HSE06-D3(BJ)": 1.28, "rev-vdW-DF2": 1.3, "RPBE": 0.32, "ωB97M-V": 1.4}, "agreement": "The slab's 4 methods with dispersion agree on the sign, and span 0.32 eV, or 20% of r²SCAN+rVV10's value. RPBE, without dispersion, has the same sign as r²SCAN+rVV10.", "zero_point_term_to_add_eV": {"r²SCAN+rVV10": -0.2}}], "notes": ["No rate is given, since the barrier or the vibrations that were calculated don't support one."], "states": {"about": "All of these are r²SCAN+rVV10's, unless a key names another method. An atom's number is its place in the cell, and a bonded neighbour is any atom within about 1.3 times the sum of the covalent radii, which at a saddle can be a mere contact. Energies count from the surface before the step, with any arriving gas far away. An imaginary wavenumber is from DFT's curvature along a direction that the optimiser's model gave, so its size is a lower limit. Stiff vibrations are the harmonic ones above 1300 cm⁻¹, of the atoms around the reacting bonds alone. A slab's gap and edges are those of the whole thin slab at its k-points, surface states and underside included, so they aren't the material's own. Where a molecule has no bound empty level, its LUMO is a state of its box. The dipole is the whole cell's, and is positive where its positive end is on top.", "in_order": [{"state": "the surface before the step", "is": "a minimum", "lengths_Å": {"O66–Ga81": 1.78}, "stiff_vibrations_per_cm": [3724], "bonded_neighbours_Å": {"O66": "H102 0.97, Ga81 1.78", "Ga81": "O66 1.78, O79 1.85, O67 1.86, O69 1.90"}, "bader_charges_e": {"O66": -1.24, "Ga81": 1.92}, "gap_eV": {"r²SCAN+rVV10": 1.91, "HSE06-D3(BJ)": 3.06}, "band_edges_from_the_vacuum_eV": {"r²SCAN+rVV10": {"highest_filled": -5.87, "lowest_empty": -3.96}, "HSE06-D3(BJ)": {"highest_filled": -6.7, "lowest_empty": -3.64}}, "dipole_e_Å": -0.32}, {"state": "the first arriving gas", "is": "a molecule of HF", "lengths_Å": {"F106–H107": 0.92}, "stiff_vibrations_per_cm": [4095], "bonded_neighbours_Å": {"F106": "H107 0.92", "H107": "F106 0.92"}, "bader_charges_e": {"F106": -0.72, "H107": 0.72}, "homo_lumo_gap_eV": {"r²SCAN+rVV10": 9.73, "HSE06-D3(BJ)": 10.74}}, {"state": "the second arriving gas", "is": "a molecule of HF", "lengths_Å": {"F108–H109": 0.92}, "stiff_vibrations_per_cm": [4095], "bonded_neighbours_Å": {"F108": "H109 0.92", "H109": "F108 0.92"}, "bader_charges_e": {"F108": -0.72, "H109": 0.72}, "homo_lumo_gap_eV": {"r²SCAN+rVV10": 9.73, "HSE06-D3(BJ)": 10.74}}, {"state": "the adsorbed complex", "is": "a minimum off the path, the lowest that was found with the gas whole, which may lie at another site", "energy_eV": -1.66, "lengths_Å": {"F108–H107": 1.27, "F106–H107": 1.04, "F108–H109": 1.18, "H109–O66": 1.15, "F106–H105": 1.67}}, {"state": "the path's start", "is": "a minimum", "energy_eV": -1.98, "lengths_Å": {"Ga81–F106": 3.11, "F108–H107": 1.07, "O66–H109": 1.0, "F106–H107": 1.23, "F108–H109": 1.54, "O66–Ga81": 1.89}, "stiff_vibrations_per_cm": [1601, 1737, 2570, 3066], "bonded_neighbours_Å": {"O66": "H109 1.00, H102 1.03, Ga81 1.89", "Ga81": "O79 1.81, O67 1.82, O69 1.86, O66 1.89", "F106": "H107 1.23, Ga70 2.00", "H107": "F108 1.07, F106 1.23", "F108": "H107 1.07", "H109": "O66 1.00"}, "bader_charges_e": {"O66": -1.29, "Ga81": 1.94, "F106": -0.79, "H107": 0.73, "F108": -0.79, "H109": 0.68, "sum over the atoms from the gas": -0.16}, "gap_eV": {"r²SCAN+rVV10": 1.88, "HSE06-D3(BJ)": 3.03}, "dipole_e_Å": -0.1, "other_bonds_since_the_reactants": "Ga70–F106 formed"}, {"state": "the saddle", "is": "a saddle", "energy_eV": -1.93, "lengths_Å": {"Ga81–F106": 2.3, "F108–H107": 1.0, "O66–H109": 0.98, "F106–H107": 1.37, "F108–H109": 1.71, "O66–Ga81": 1.92}, "angles_deg": {"H107–F106–Ga81": 110, "O66–Ga81–F106": 78, "F106–H107–F108": 163, "H109–F108–H107": 82, "F108–H109–O66": 158, "Ga81–O66–H109": 118}, "imaginary_wavenumber_per_cm": 45, "stiff_vibrations_per_cm": [1642, 2433, 2543, 3481], "bonded_neighbours_Å": {"O66": "H109 0.98, H102 1.04, Ga81 1.92", "Ga81": "O79 1.85, O67 1.86, O69 1.87, O66 1.92, F106 2.30", "F106": "Ga70 2.08, Ga81 2.30", "H107": "F108 1.00", "F108": "H107 1.00", "H109": "O66 0.98"}, "bader_charges_e": {"O66": -1.27, "Ga81": 1.97, "F106": -0.79, "H107": 0.74, "F108": -0.79, "H109": 0.66}, "gap_eV": {"r²SCAN+rVV10": 1.92, "HSE06-D3(BJ)": 3.06}, "dipole_e_Å": -0.04, "other_bonds_since_the_reactants": "Ga70–F106 formed"}, {"state": "the path's end", "is": "a minimum", "energy_eV": -1.94, "lengths_Å": {"Ga81–F106": 2.05, "F108–H107": 0.99, "O66–H109": 0.97, "F106–H107": 1.41, "F108–H109": 1.82, "O66–Ga81": 1.97}, "stiff_vibrations_per_cm": [1664, 2594, 2795, 3597], "bonded_neighbours_Å": {"O66": "H109 0.97, H102 1.03, Ga81 1.97", "Ga81": "O69 1.87, O67 1.88, O79 1.88, O66 1.97, F106 2.05", "F106": "Ga81 2.05, Ga70 2.24", "H107": "F108 0.99", "F108": "H107 0.99", "H109": "O66 0.97"}, "bader_charges_e": {"O66": -1.26, "Ga81": 1.99, "F106": -0.79, "H107": 0.75, "F108": -0.79, "H109": 0.64}, "gap_eV": {"r²SCAN+rVV10": 1.93, "HSE06-D3(BJ)": 3.07}, "dipole_e_Å": -0.07, "other_bonds_since_the_reactants": "Ga70–F106 formed"}, {"state": "the surface after the step", "is": "a minimum", "lengths_Å": {"Ga81–F106": 1.75}, "bonded_neighbours_Å": {"Ga81": "F106 1.75, O67 1.83, O79 1.86, O69 1.88", "F106": "Ga81 1.75"}, "bader_charges_e": {"Ga81": 1.98, "F106": -0.75}, "gap_eV": {"r²SCAN+rVV10": 1.86, "HSE06-D3(BJ)": 3.0}, "band_edges_from_the_vacuum_eV": {"r²SCAN+rVV10": {"highest_filled": -6.05, "lowest_empty": -4.19}, "HSE06-D3(BJ)": {"highest_filled": -6.87, "lowest_empty": -3.87}}, "dipole_e_Å": -0.48}, {"state": "the first leaving gas", "is": "a molecule of HF", "lengths_Å": {"F108–H107": 0.92}, "stiff_vibrations_per_cm": [4094], "bonded_neighbours_Å": {"H107": "F108 0.92", "F108": "H107 0.92"}, "bader_charges_e": {"H107": 0.72, "F108": -0.72}, "homo_lumo_gap_eV": {"r²SCAN+rVV10": 9.73, "HSE06-D3(BJ)": 10.74}}, {"state": "the second leaving gas", "is": "a molecule of H₂O", "lengths_Å": {"O66–H109": 0.96}, "stiff_vibrations_per_cm": [1642, 3810, 3910], "bonded_neighbours_Å": {"O66": "H109 0.96, H102 0.96", "H109": "O66 0.96"}, "bader_charges_e": {"O66": -1.14, "H109": 0.57}, "homo_lumo_gap_eV": {"r²SCAN+rVV10": 7.22, "HSE06-D3(BJ)": 7.97}}]}, "structures": {"about": "Positions in Å of the reacting groups and the atoms that hold them, with the vacuum along +z. The minima and saddles are r²SCAN+rVV10's. The slab is periodic in its plane, so two bonded atoms may be printed a cell apart.", "the path's start": "O66 7.12 6.49 17.48; O67 8.46 7.99 15.37; O69 10.32 6.68 16.94; Ga70 8.42 3.34 15.20; O79 9.19 5.04 15.30; Ga81 8.59 6.43 16.30; H102 6.64 7.40 17.42; F106 7.98 3.50 17.15; H107 6.82 3.83 17.36; F108 5.87 4.30 17.55; H109 6.50 5.71 17.55", "the saddle": "O66 7.08 6.65 17.55; O67 8.38 7.91 15.40; O69 10.25 6.62 16.93; Ga70 8.42 3.42 15.13; O79 9.22 5.13 15.07; Ga81 8.52 6.29 16.32; H102 6.65 7.58 17.45; F106 7.97 4.17 17.02; H107 6.65 4.12 17.38; F108 5.72 4.38 17.67; H109 6.42 5.95 17.70", "the path's end": "O66 7.13 6.80 17.72; O67 8.33 7.86 15.44; O69 10.24 6.61 16.95; Ga70 8.41 3.44 15.07; O79 9.21 5.13 15.08; Ga81 8.49 6.26 16.40; H102 6.70 7.72 17.57; F106 7.86 4.40 17.02; H107 6.51 4.31 17.40; F108 5.60 4.54 17.71; H109 6.43 6.15 17.90"}, "notes_on_the_results": {"doubts": ["At the path's start F106–H107 and F108–H109 parted already. No saddle was located for that, and one may lie higher.", "One of the potential's lowest adsorbed complexes reacted as DFT relaxed it, by this step or another, so there may be a way with no barrier."]}, "run_times": ["search for the step's paths with the learned potential PET-MAD and D3(BJ) (109 atoms): 3,633 s on 16 vCPUs (AMD EPYC).", "starts for a second search with the learned potential PET-MAD and D3(BJ) (109 atoms): 256 s on 8 vCPUs (Intel Xeon).", "searches for saddles and their ends with a learned potential, and not DFT (109 atoms): 91 s on one shared H100.", "single points on a second search's paths with the learned potential PET-MAD and D3(BJ) (109 atoms): 273 s on 4 vCPUs (AMD EPYC).", "r²SCAN+rVV10 relaxation, with the learned potential PET-MAD choosing the steps, 14 runs (104 to 109 atoms): 38 to 189 s each on 16 vCPUs (AMD EPYC, Intel Xeon).", "r²SCAN+rVV10 single point, with a search for lower electronic states, 17 runs (104 to 109 atoms): 48 to 107 s each on 16 vCPUs (AMD EPYC, Intel Xeon).", "r²SCAN+rVV10 relaxation of a molecule in the DFT code, with the learned potential PET-MAD choosing the steps, 3 runs (2 to 3 atoms): 11 to 28 s each on 8 vCPUs (AMD EPYC).", "r²SCAN+rVV10 single point of a molecule in the DFT code, with a search for lower electronic states, 3 runs (2 to 3 atoms): 17 to 25 s each on 8 vCPUs (AMD EPYC, Intel Xeon).", "r²SCAN+rVV10 search for saddles and their ends in the DFT code, with the learned potential PET-MAD choosing the steps (109 atoms): 785 s on 16 vCPUs (AMD EPYC).", "search for the lowest product with the learned potential PET-MAD and D3(BJ), 2 runs (107 to 109 atoms): 302 to 490 s each on 16 vCPUs (AMD EPYC, Intel Xeon).", "first guesses at the step's saddles with the learned potential PET-MAD and D3(BJ) (107 atoms): 224 s on 16 vCPUs (Intel Xeon).", "relaxations with a learned potential, and not DFT (104 atoms): 30 s on one shared H100.", "checks of the proposed structures with the learned potential PET-MAD and D3(BJ) (107 atoms): 35 s on 8 vCPUs (Intel Xeon).", "relaxations with the learned potential PET-MAD and D3(BJ) (104 atoms): 105 s on 8 vCPUs (AMD EPYC).", "rev-vdW-DF2 single point, with a search for lower electronic states, 2 runs (104 to 105 atoms): 33 to 47 s each on 16 vCPUs (AMD EPYC).", "RPBE single point, with a search for lower electronic states, 2 runs (104 to 105 atoms): 26 to 41 s each on 16 vCPUs (AMD EPYC).", "HSE06-D3(BJ) single point, with a search for lower electronic states, 2 runs (104 to 105 atoms): 13 to 21 s each on one H200.", "ωB97M-V single point, with a search for lower electronic states, 2 runs (104 to 105 atoms): 23 to 24 s each on one H200.", "rev-vdW-DF2 single point of a molecule in the DFT code, with a search for lower electronic states, 3 runs (2 to 3 atoms): 9 to 20 s each on 8 vCPUs (AMD EPYC).", "RPBE single point of a molecule in the DFT code, with a search for lower electronic states, 3 runs (2 to 3 atoms): 6 to 10 s each on 8 vCPUs (AMD EPYC, Intel Xeon).", "HSE06-D3(BJ) single point of a molecule in the DFT code, with a search for lower electronic states, 3 runs (2 to 3 atoms): 12 to 53 s each on 8 vCPUs (AMD EPYC, Intel Xeon).", "ωB97M-V single point of a molecule in the DFT code, with a search for lower electronic states, 3 runs (2 to 3 atoms): 30 to 59 s each on 8 vCPUs (AMD EPYC, Intel Xeon).", "rev-vdW-DF2 single points on 4 structures in the DFT code, with a search for lower electronic states (109 atoms): 230 s on 16 vCPUs (Intel Xeon).", "RPBE single points on 4 structures in the DFT code, with a search for lower electronic states (109 atoms): 153 s on 16 vCPUs (Intel Xeon).", "HSE06-D3(BJ) single points on 4 structures in the DFT code, with a search for lower electronic states (109 atoms): 50 s on one H200.", "ωB97M-V single points on 4 structures in the DFT code, with a search for lower electronic states (109 atoms): 97 s on one H200.", "r²SCAN+rVV10 force constants by finite differences in the DFT code, 5 runs (104 to 109 atoms): 273 to 691 s each on 16 vCPUs (AMD EPYC, Intel Xeon).", "r²SCAN+rVV10 force constants by finite differences in the DFT code, 3 runs (2 to 3 atoms): 25 to 169 s each on 8 vCPUs (AMD EPYC, Intel Xeon)."]}